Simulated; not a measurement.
{"formula": "Ca6ZrO8", "space_group": "Fm-3m", "property": "dielectric response", "method": {"name": "r²SCAN perturbation theory, at 0 K", "program": "dft", "known_error": "In our tests against measurements, in r²SCAN, electronic permittivities under 5, in transition metals' compounds, were typically 10% off (4 crystals), and static ones under 20 were 4% off (85, mostly measured at room temperature)."}, "notes": ["The indices and the reflectance, at normal incidence, hold well below the gap and above the vibrations, and the polarisability is by Clausius and Mossotti's relation.", "Tensors have x along a and y in the plane of a and b, and a Born tensor is that of the atom at its site's listed position, with a row for each direction of the field. An element's sites are numbered in the structure's order.", "The listed frequencies are harmonic, at Γ and transverse, with each degenerate set given once. Stability away from Γ wasn't calculated.", "The remaining notes are on the crystal's structure and ground state.", "The gap in r²SCAN is typically 20 to 30% too narrow, by our tests."], "values": {"static_permittivity": 12.8, "electronic_permittivity": 3.42, "ionic_permittivity": 9.39, "refractive_index": 1.85, "principal_refractive_indices": [1.849, 1.849, 1.849], "birefringence": 0.0, "reflectance_below_the_gap": 0.089, "electronic_polarisability_Å3_per_formula_unit": 23.2, "static_permittivity_tensor": [[12.8, 0, 0], [0, 12.8, 0], [0, 0, 12.8]], "electronic_permittivity_tensor": [[3.42, 0, 0], [0, 3.42, 0], [0, 0, 3.42]], "born_charges_e": [{"site": "Ca", "mean": 2.33, "tensor": [[2.37, 0, 0], [0, 2.31, 0.65], [0, 0.65, 2.31]]}, {"site": "Zr", "mean": 4.47}, {"site": "O1", "mean": -2.27}, {"site": "O2", "mean": -2.31, "tensor": [[-2.64, 0, 0], [0, -2.15, 0], [0, 0, -2.15]]}], "infrared_active_frequencies_cm-1": [170, 269, 288, 325, 404, 446], "permittivity_that_each_adds": [0.01, 1.67, 6.31, 0.72, 0.19, 0.5], "other_optical_frequencies_cm-1": [120, 195, 217, 296, 300, 336, 387, 442, 487, 607], "highest_polar_longitudinal_frequency_cm-1": 597}, "structure": {"cell": {"a": 9.542}, "sites": [["Ca", "24d", 0, 0.25, 0.25], ["Zr", "4a", 0, 0, 0], ["O", "8c", 0.25, 0.25, 0.25], ["O", "24e", 0.2214, 0, 0]], "relaxed_in": "r²SCAN", "starting_structure": "a calculated one, made by putting other elements into a structure from the Materials Project or the Crystallography Open Database and relaxing it with the learned potential PET-OMat"}, "ground_state": {"method": "r²SCAN", "program": "dft", "energy_above_hull_meV_per_atom": 16, "magnetic_order": "none"}, "notes_on_the_results": {"notes": ["Of the 9.39 that the ions add to the mean permittivity, 6.31 comes from the vibration at 288 cm⁻¹ (kinetic energy 53% Ca and 47% O) and 1.67 from that at 269 cm⁻¹ (86% Ca and 14% O). The polar vibrations' mean frequency, weighted by what each adds and taken over inverse squares, is 292 cm⁻¹.", "The lowest optical vibration's kinetic energy is 97% Ca, and the highest one's 100% O.", "The structure's symmetry forbids piezoelectricity."]}, "run_times": {"this_property": ["r²SCAN DFPT Γ-point phonons, permittivity and Born charges with their ground state (15 atoms, 4×4×4 k-mesh, 4×4×4 k-mesh for the density and further k-points of its own for the field's response): 22 s on 16 vCPUs (AMD EPYC)."]}}